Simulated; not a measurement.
{"step": "HfCp2Cl2* + Si* → HfCp2Cl* + SiCl*", "abbreviations": {"Cp": "cyclopentadienyl, C5H5"}, "face": "HfSi(210)", "about": "Part of a network of reactions for the thermal atomic layer deposition of HfSi on itself. The slab was cut from the crystal at rev-vdW-DF2's lattice (a = 6.878, b = 3.778, c = 5.234 Å), and is 6.0 Å thick, with its lowest 42% of atoms held and Si outermost. In rev-vdW-DF2 it had the lowest surface energy of 39 endings of 9 low-index faces that aren't polar, each in its smallest cell, at chemical potentials midway between those of the film's equilibria with its two neighbouring solids. In rev-vdW-DF2's tests of this slab with Cl, CO and an adatom, a finer k-mesh than the energies' moved an energy of adsorption by up to 0.004 eV (0.2%), a wider cell (where the site was the same) by 0.009 eV (0.5%), and more held layers by 0.07 eV (4.1%), where the percentages are of those energies' mean size.", "method": "Plane-wave PAW DFT in our DFT code. rev-vdW-DF2 made the structures and vibrations, from starts that learned potentials proposed, and r²SCAN+rVV10, optB88-vdW and RPBE are single points on those structures. optB88-vdW is close kin to rev-vdW-DF2, so their agreement shows little, and RPBE has no dispersion, so it binds large fragments too weakly. A star marks what is adsorbed. Each fragment is alone in its cell on a clean face, where a film that grows is crowded and rough. Energies are electronic, with no zero-point energy unless they say so. The slab is Hf48Si48, with its lowest 40 atoms held, in a cell of 2.14 nm² by 25 Å, with a dipole correction. Its k-mesh is 2×2 shifted for structures and 2×2 shifted for energies, which are extrapolated from a Gaussian smearing of 0.2 eV. Each energy had a search for lower electronic states. rev-vdW-DF2's also tested for a magnet, and the other methods have spin only where it found one. Wavenumbers are with the slab held still, so by the reduced mass the stretch of a bond to one of its atoms is too low, by up to about half where that atom is much the lighter. Reactants and products are each at their lowest found, and apart, from runs that aren't among those timed here. For a metal complex that any cycle doses, a whole silane, H2, O2, O3 and N2O, that is only among the forms in which it lands from the gas. Atoms count as bonded within 1.22 times the sum of their covalent radii plus 0.1 Å, and hollows of different stacking aren't told apart.", "search": "The learned potential PET-MAD began 18 scans and 40 guesses with the bonds half made, and refined the lowest, which it also tried at 24 other places. Another learned potential climbed from 32 copies of the lowest tops. DFT tried 2 of the lowest paths, and a lower one may exist. Moves between sites and conformers are taken to be faster than the step. One calculator jumped between all these structures, which is the likely cause of any warning on its trajectory's energy.", "known_errors": ["Against 15 barriers of small molecules on Ru, Rh, Ir and NiAl, derived from measurements (three are those of functionals that match molecular beams, one of them RPBE), the mean absolute error was 0.41 eV (46% of the mean size) in rev-vdW-DF2, 0.50 (55%) in r²SCAN+rVV10, 0.35 (39%) in optB88-vdW and 0.16 (18%) in RPBE. On average rev-vdW-DF2 put the 7 from the gas 0.56 eV (77%) too low, the 5 splittings on the surface 0.29 eV (31%) too low and the 3 recombinations 0.28 eV (22%) too high. In rev-vdW-DF2, 29 differences between them of over 0.2 eV (0.87 on average) were 58% off, and 86% had the right sign. So rev-vdW-DF2 missed our pass mark (0.2 eV and 25%, with differences under 50% off and 85% right in sign). RPBE met it. Trends between faces are barely tested. No measured case had a halogen, a precursor or a large ligand, or was on Mo or a silicide.", "In all 26 whole reactions that were checked against tabulated enthalpies (of metal halides, carbonyls and RuO₄), all four methods put the way from the gaseous precursor to the film too far uphill, by a mean 1.6 to 1.9 eV a molecule (47% to 57% of the mean size). Their spread doesn't show this error, and how it's shared among the steps is unknown.", "A random 162 steps were searched again on PET-MAD alone, about three times as hard and from another seed. In rev-vdW-DF2 its top was over 0.1 eV lower (about 14% of a typical barrier) in 24, and that much higher in 11. Only 10 of the lower ones were converged saddles that lead to the products, and those were at most 0.5 eV lower.", "As a test of the program alone, VASP made r²SCAN+rVV10 single points on the same structures for 1099 steps of smaller fragments without spin. Its barriers differed from our DFT code's by a mean 0.004 eV (0.6% of their mean size), and by at most 0.03."], "outcome": "On the lowest proposed path DFT couldn't converge this step's saddle, so the barrier is only an estimate, which may be too high or too low. The top is no stationary point: DFT relaxed it with its reacting coordinates held where PET-MAD's path was highest, and with springs on any other bond within the adsorbate that was about to part. ", "reaction_energy_eV": {"rev-vdW-DF2": 0.49, "r²SCAN+rVV10": 0.71, "optB88-vdW": 0.58, "RPBE": 0.93, "range": "0.44 eV, 65% of their mean size (0.22 eV without RPBE)", "signs": "agree"}, "in_rev-vdW-DF2": {"apart": {"HfCp2Cl2*": "Hf to 1 Si; Cl to 1 Hf (×2)", "Si*": "Si to 3 Hf and 2 Si", "HfCp2Cl*": "Hf to 3 Hf and 2 Si; C to 1 Hf (×3); H to 1 Hf; Cl to 1 Hf", "SiCl*": "Si to 2 Hf and 1 Si; Cl to 1 Hf"}, "at_the_top": {"bonds_to_the_slab_Å": {"Hf1–Si(s)": [2.76], "Hf1–Hf(s)": [3.69], "Cl22–Hf(s)": [2.58], "Cl23–Hf(s)": [2.57], "Si24–Si(s)": [2.52], "Si24–Hf(s)": [2.62, 2.74, 3.33]}, "own_bonds_Å": {"Hf1–C2": 2.47, "Hf1–C4": 2.5, "C2–C4": 1.42, "Hf1–C6": 2.52, "C4–C6": 1.41, "Hf1–C8": 2.5, "C6–C8": 1.42, "Hf1–C10": 2.49, "C2–C10": 1.42, "C8–C10": 1.42, "Hf1–C12": 2.48, "Hf1–C14": 2.48, "C12–C14": 1.43, "Hf1–C16": 2.52, "C14–C16": 1.42, "Hf1–C18": 2.52, "C16–C18": 1.42, "Hf1–C20": 2.52, "C12–C20": 1.41, "C18–C20": 1.42, "Hf1–Cl22": 2.5, "Cl23–Si24": 2.54}, "bader_charge_e": -0.66, "bader_charges_e": {"Hf1": 1.9, "C2": -0.18, "C4": -0.16, "C6": -0.14, "C8": -0.15, "C10": -0.14, "C12": -0.15, "C14": -0.15, "C16": -0.12, "C18": -0.21, "C20": -0.15, "Cl22": -0.68, "Cl23": -0.68, "Si24": -0.19}, "work_function_eV": {"clean": 4.4, "with_it": 3.86}, "d_band_centre_of_the_bonded_atoms_when_clean_eV": 1.39, "largest_move_of_a_slab_atom_Å": 0.28, "wavenumbers_cm-1": "36 44 51 56 72 81 91 92 100 112 133 158 159 207 215 225 247 259 273 274 278 291 297 305 592 596 598 602 794 801 804 806 815 819 829 833 834 843 896 897 899 909 991 1004 1010 1010 1040 1049 1052 1059 1123 1125 1231 1245 1357 1360 1363 1365 1415 1421 1423 1429 2945 3094 3125 3131 3132 3136 3138 3150 3153 3156", "structure_Å": "Hf1 0.00 0.00 2.74; C2 1.18 -1.88 3.81; H3 0.68 -2.85 3.83; C4 2.06 -1.42 2.78; H5 2.34 -1.99 1.90; C6 2.49 -0.12 3.12; H7 3.13 0.52 2.51; C8 1.88 0.24 4.36; H9 2.01 1.19 4.88; C10 1.11 -0.86 4.79; H11 0.54 -0.91 5.72; C12 -1.86 -0.77 4.19; H13 -1.71 -1.65 4.81; C14 -1.59 0.58 4.55; H15 -1.19 0.93 5.50; C16 -1.96 1.41 3.47; H17 -1.88 2.49 3.42; C18 -2.43 0.57 2.43; H19 -2.91 0.93 1.51; C20 -2.39 -0.78 2.88; H21 -2.76 -1.64 2.34; Cl22 0.73 2.34 2.24; Cl23 -1.38 -3.94 2.13; Si24 0.92 -4.51 1.19; Hf(s) 0.94 1.87 -0.30; Si(s) 0.08 -0.75 0.08; Hf(s) -1.61 -2.85 -0.18; Si(s) -0.34 -5.06 -0.92; Hf(s) 1.60 -3.07 -0.88; Hf(s) 2.04 -6.44 -0.41"}}, "notes": ["Whatever has over nine atoms other than H is in a wider cell than the rest. Each energy is taken against its own cell's clean slab.", "In RPBE the top lies below the reactants or the products, so the barrier is only the rise to the higher of those."], "run_times": ["a search for a fragment's poses with the learned potential PET-MAD (119 atoms): 1,873 s on 16 vCPUs (AMD EPYC).", "a search for a step's saddles with the learned potential PET-MAD (120 atoms): 1,759 s on 16 vCPUs (AMD EPYC).", "rev-vdW-DF2 search for a saddle and its ends in our DFT code, with the learned potential PET-MAD choosing the steps (120 atoms): 3,483 s on 16 vCPUs (Intel Xeon).", "rev-vdW-DF2 relaxation of a slab in our DFT code (96 atoms): 89 s on 16 vCPUs (AMD EPYC).", "rev-vdW-DF2 single point on a slab in our DFT code, with a search for lower electronic states, 3 runs (96 to 120 atoms): 130 to 398 s each on 16 vCPUs (AMD EPYC, Intel Xeon).", "r²SCAN+rVV10 single point on a slab in our DFT code, with a search for lower electronic states, 2 runs (96 to 120 atoms): 327 to 338 s each on 16 vCPUs (AMD EPYC, Intel Xeon).", "optB88-vdW single point on a slab in our DFT code, with a search for lower electronic states, 2 runs (96 to 120 atoms): 138 to 182 s each on 16 vCPUs (Intel Xeon).", "RPBE single point on a slab in our DFT code, with a search for lower electronic states, 2 runs (96 to 120 atoms): 66 to 110 s each on 16 vCPUs (AMD EPYC, Intel Xeon).", "searches for saddles and their ends with a learned potential, and not DFT (120 atoms): 28 s on one shared H100.", "rev-vdW-DF2 force constants of an adsorbate by finite differences in our DFT code, 4 runs (120 atoms): 1,505 to 3,204 s each on 16 vCPUs (AMD EPYC, Intel Xeon)."]}